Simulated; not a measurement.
{"formula": "CdZnTe2", "space_group": "Cm", "property": "second-order optical susceptibility", "method": {"name": "r²SCAN perturbation theory to third order, for the electrons at low frequency with the ions held, on the structure from r²SCAN+rVV10", "program": "The DFT code, with our own scripts for the figures over directions", "known_error": "In our tests on CdTe, ZnGeP₂, GaAs and ZnO, whose gaps in r²SCAN are under 1.5 eV, the largest entries were 1.2, 1.2, 1.35 and 3.2 times those measured with infrared light (ZnO's by Zu et al., arXiv:2304.14532), and a smaller entry was far rougher."}, "notes": ["The response has local fields but no excitons, and keeps r²SCAN's own gap, which is about 1.4 eV on its k-mesh, though a mesh can miss the band edges.", "d is half of χ⁽²⁾, in Voigt's notation with x along a, y along b and z normal to both. Symmetry, and Kleinman's at low frequency, gives the entries that aren't listed, and all change sign in the inverted crystal.", "A powder's d is Kurtz and Perry's root mean square over orientations, which ignores phase matching. The largest d is a size, without its sign.", "A direction in square brackets is a lattice vector's.", "The values leave out spin–orbit coupling.", "The remaining notes are on the crystal's structure and ground state.", "The gap in r²SCAN+rVV10 is typically 20 to 30% too narrow, by our tests.", "With spin–orbit coupling a gap in r²SCAN+rVV10 is usually too narrow, so it needn't be nearer the real one than the gap without."], "structure": {"cell": {"a": 16.469, "b": 4.433, "c": 7.714, "beta": 117.39}, "sites": [["Cd", "2a", 0, 0, 0], ["Cd", "2a", 0.2414, 0, 0.9093], ["Zn", "2a", 0.4921, 0, 0.4873], ["Zn", "2a", 0.7496, 0, 0.4172], ["Te", "2a", 0.0501, 0, 0.6985], ["Te", "2a", 0.3097, 0, 0.3185], ["Te", "2a", 0.5676, 0, 0.248], ["Te", "2a", 0.8088, 0, 0.7966]], "relaxed_in": "r²SCAN+rVV10", "starting_structure": "a calculated one from the Alexandria database"}, "values": {"powder_d_pm_per_V": 31.1, "largest_d_with_pump_and_harmonic_polarised_alike_pm_per_V": 63.2, "light_polarised_for_that_d": "along [101]", "d_pm_per_V": {"d31": -39.4, "d11": -28.2, "d33": 23.7, "d12": 22.8, "d32": 12.1, "d13": -5.13}, "refractive_indices_for_light_polarised": {"along b": 2.729, "at θ = 35° from z and φ = 180° from x": 2.737, "at θ = 55° from z and φ = 0° from x": 2.759}, "miller_ratio_pm_per_V": 0.113}, "ground_state": {"method": "r²SCAN+rVV10", "program": "dft", "energy_above_hull_meV_per_atom": 19, "magnetic_order": "none"}, "notes_on_the_results": {"notes": ["Miller's ratio is the powder's d over the cube of the mean linear susceptibility. The run bounds its own numerical error at 0.03 pm/V in an entry of d.", "The remaining notes are on the crystal's structure and ground state.", "Another structure of this formula, one from the Materials Project in space group I-42d, lies 15 meV per atom below the crystal."]}, "run_times": {"this_property": ["r²SCAN DFPT Raman tensors and χ⁽²⁾ with their ground state (8 atoms, 75 k-points, 1,008-point k-mesh for the density and further k-points of its own for the field's response): 15 min on 16 vCPUs (AMD EPYC)."]}}